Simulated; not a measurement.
{"formula": "KCO2N6", "space_group": "P-1", "property": "relaxed structure and formation energy", "method": {"name": "r²SCAN", "program": "dft", "known_error": "On compounds other than oxides and halides in our tests, it missed measured formation enthalpies by 0.06 eV per atom and volumes by 1.6% on average. Its competing phases and elements may have used any of our builds. Put on one zero, their energies agreed within 0.13 meV per atom in nine of ten, but about one magnetic run in fifty ended in another state."}, "notes": ["A learned potential took the relaxation's first steps, and DFT finished it. No distortion of lower symmetry was looked for, except any that an order of spins or orbitals brings, so the crystal may be unstable against one.", "The hull is built from a list of measured and predicted phases of these elements, in the same method. Most of those were relaxed by a learned potential and then loosely by DFT, which in a few left the potential's cell as it was.", "A label such as O1 counts that element's sites, in the structure's order.", "The formation energy is relative to bcc K, graphite, O₂ molecules and N₂ molecules.", "Our list of phases has no other structure of this formula, so none was compared.", "The gap in r²SCAN is typically 20 to 30% too narrow, by our tests."], "structure": {"cell": {"a": 5.147, "b": 6.849, "c": 8.458, "alpha": 67.54, "beta": 86.07, "gamma": 71.05}, "sites": [["K", "2i", 0.0785, 0.2869, 0.3423], ["C", "2i", 0.4343, 0.9216, 0.0014], ["O", "2i", 0.3265, 0.3409, 0.6338], ["O", "2i", 0.3961, 0.8049, 0.5275], ["N", "2i", 0.1921, 0.6953, 0.0862], ["N", "2i", 0.223, 0.8598, 0.2814], ["N", "2i", 0.2703, 0.7138, 0.9338], ["N", "2i", 0.2941, 0.8243, 0.1325], ["N", "2i", 0.423, 0.8505, 0.8777], ["N", "2i", 0.4422, 0.7683, 0.3925]], "relaxed_in": "r²SCAN", "before_relaxation": {"source": "a calculated one from the Materials Cloud three-dimensional crystals database, as copied in the data set Massive Atomic Diversity", "space_group": "P-1", "cell": {"a": 5.106, "b": 6.825, "c": 8.462, "alpha": 67.63, "beta": 86.33, "gamma": 71.29}, "sites": [["K", "2i", 0.0768, 0.2871, 0.3393], ["C", "2i", 0.4345, 0.9208, 0.0015], ["O", "2i", 0.3231, 0.3397, 0.635], ["O", "2i", 0.3962, 0.8063, 0.5266], ["N", "2i", 0.1905, 0.693, 0.0864], ["N", "2i", 0.223, 0.8593, 0.2801], ["N", "2i", 0.2695, 0.7113, 0.9339], ["N", "2i", 0.2929, 0.8231, 0.1327], ["N", "2i", 0.4228, 0.8484, 0.8778], ["N", "2i", 0.4433, 0.7691, 0.3916]]}}, "values": {"formation_energy_eV_per_atom": 0.0, "energy_above_hull_meV_per_atom": 694, "cohesive_energy_eV_per_atom": 4.29, "band_gap_eV": 3.21, "gap_is_direct": true, "least_direct_gap_eV": 3.21, "density_g_per_cm3": 2.13, "volume_Å3_per_atom": 13.0, "magnetic_order": "none", "dimensions_of_bonding": 3, "is_polar": false, "nearest_neighbours_Å": {"O–N": 1.24, "N–N": 1.29, "C–N": 1.32, "K–O": 2.77}, "neighbours": {"K": "5 O at 2.77 to 3.05 Å and 8 N at 3.01 to 3.40 Å [4 more N at 3.82 to 3.92 Å]", "C": "2 N at 1.32 and 1.35 Å and 1 C at 1.44 Å", "O1": "1 N at 1.24 Å and 2 K at 2.79 and 3.05 Å", "O2": "1 N at 1.25 Å and 3 K (2 at 2.77 and 1 at 2.99 Å)", "N1 and N3": "2 N at 1.29 to 1.34 Å (107 to 111° apart) and 1 K at 3.02 to 3.04 Å", "N2": "2 N at 1.34 and 1.38 Å (110° apart) and 2 K at 3.01 and 3.38 Å", "N4": "2 N at 1.34 and 1.38 Å and 1 C at 1.35 Å", "N5": "1 C at 1.32 Å, 1 N at 1.34 Å (C–N–N 106°) and 1 K at 3.17 Å", "N6": "2 O at 1.24 and 1.25 Å and 1 N at 1.34 Å"}, "lowest_mixture_of_other_formulas": [{"formula": "N2", "space_group": "Pa-3", "share_of_atoms": 0.6, "formation_energy_eV_per_atom": -0.016, "structure_is_from": "the Materials Project"}, {"formula": "K2C2O5", "space_group": "P2_1", "share_of_atoms": 0.225, "formation_energy_eV_per_atom": -1.768, "structure_is_from": "our own calculations"}, {"formula": "K2CO3", "space_group": "P2_1/c", "share_of_atoms": 0.15, "formation_energy_eV_per_atom": -1.914, "structure_is_from": "the Materials Project"}, {"formula": "C", "share_of_atoms": 0.025}], "energy_above_that_mixture_meV_per_atom": 694}, "notes_on_the_results": {"notes": ["No moments survive from a start with parallel spins.", "The band gap is direct, at the zone-boundary point k = (0.5, 0, −0.5). Here k is in the reciprocal axes of the conventional cell."]}, "run_times": {"relaxation_and_ground_state": ["The learned potential PET-MAD, first guess at the structure, which DFT may not use (20 atoms): 13 s on 4 vCPUs (AMD EPYC).", "r²SCAN single point, 2 runs (20 atoms): 19 s (160 k-points) and 20 s (48 k-points, spin-polarised) on 16 vCPUs (Intel Xeon).", "r²SCAN relaxation (20 atoms, 48 k-points, 12 steps): 15 s on 16 vCPUs (Intel Xeon).", "r²SCAN single point with band energies, 3 runs (20 atoms, 48 k-points): from 10 s (bands at 38 k-points) to 16 s (bands at 154 k-points) on 16 vCPUs (Intel Xeon), summing to 40 s.", "Together these used 26 vCPU-minutes."]}}